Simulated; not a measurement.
{"step": "CH2N* → CH2* + N*", "face": "C54-TiSi₂(111)", "about": "Part of a network of reactions for the thermal atomic layer deposition of TiSi2 on itself. The slab was cut from the crystal at rev-vdW-DF2's lattice (a = 4.805, b = 8.267, c = 8.541 Å), and is 6.9 Å thick, with its lowest 42% of atoms held and Si outermost. In rev-vdW-DF2 it had the lowest surface energy of 26 endings of 9 low-index faces that aren't polar, each in its smallest cell, at chemical potentials midway between those of the film's equilibria with its two neighbouring solids. In rev-vdW-DF2's tests of this slab with Cl, CO and an adatom, a finer k-mesh than the energies' moved an energy of adsorption by up to 0.01 eV (1.1%), a wider cell (where the site was the same) by 0.006 eV (0.5%), and more held layers by 0.04 eV (3.5%), where the percentages are of those energies' mean size. The film is taken to be this form of the crystal, though it may grow in another, or be amorphous.", "method": "Plane-wave PAW DFT in our DFT code. rev-vdW-DF2 made the structures and vibrations, from starts that learned potentials proposed, and r²SCAN+rVV10, optB88-vdW and RPBE are single points on those structures. optB88-vdW is close kin to rev-vdW-DF2, so their agreement shows little, and RPBE has no dispersion, so it binds large fragments too weakly. A star marks what is adsorbed. Each fragment is alone in its cell on a clean face, where a film that grows is crowded and rough. Energies are electronic, with no zero-point energy unless they say so. The slab is Ti24Si48, with its lowest 30 atoms held, in a cell of 1.36 nm² by 22.5 Å, with a dipole correction. Its k-mesh is 2×2 shifted for structures and 3×3 for energies, which are extrapolated from a Gaussian smearing of 0.2 eV. Each energy had a search for lower electronic states. rev-vdW-DF2's also tested for a magnet, and the other methods have spin only where it found one. Wavenumbers are with the slab held still, so by the reduced mass the stretch of a bond to one of its atoms is too low, by up to about half where that atom is much the lighter. Reactants and products are each at their lowest found, and apart, from runs that aren't among those timed here. Atoms count as bonded within 1.22 times the sum of their covalent radii plus 0.1 Å, and hollows of different stacking aren't told apart.", "search": "The learned potential PET-MAD began 18 scans and 40 guesses with the bonds half made, and refined the lowest, which it also tried at 24 other places. Another learned potential climbed from 32 copies of the lowest tops. DFT tried 3 of the lowest paths, and a lower one may exist. Moves between sites and conformers are taken to be faster than the step. One calculator jumped between all these structures, which is the likely cause of any warning on its trajectory's energy.", "known_errors": ["Against 15 barriers of small molecules on Ru, Rh, Ir and NiAl, derived from measurements (three are those of functionals that match molecular beams, one of them RPBE), the mean absolute error was 0.41 eV (46% of the mean size) in rev-vdW-DF2, 0.50 (55%) in r²SCAN+rVV10, 0.35 (39%) in optB88-vdW and 0.16 (18%) in RPBE. On average rev-vdW-DF2 put the 7 from the gas 0.56 eV (77%) too low, the 5 splittings on the surface 0.29 eV (31%) too low and the 3 recombinations 0.28 eV (22%) too high. In rev-vdW-DF2, 29 differences between them of over 0.2 eV (0.87 on average) were 58% off, and 86% had the right sign. So rev-vdW-DF2 missed our pass mark (0.2 eV and 25%, with differences under 50% off and 85% right in sign). RPBE met it. Trends between faces are barely tested. No measured case had a halogen, a precursor or a large ligand, or was on Mo or a silicide.", "A random 162 steps were searched again on PET-MAD alone, about three times as hard and from another seed. In rev-vdW-DF2 its top was over 0.1 eV lower (about 14% of a typical barrier) in 24, and that much higher in 11. Only 10 of the lower ones were converged saddles that lead to the products, and those were at most 0.5 eV lower.", "As a test of the program alone, VASP made r²SCAN+rVV10 single points on the same structures for 1099 steps of smaller fragments without spin. Its barriers differed from our DFT code's by a mean 0.004 eV (0.6% of their mean size), and by at most 0.03."], "outcome": "The top is a saddle that was converged on DFT's forces, with a negative curvature along its mode. DFT relaxations from its two sides gave the structures before and after it. Those could stop at 0.05 eV/Å, so either may be a shelf and no true minimum.", "top_above_the_reactants_eV": {"rev-vdW-DF2": 0.84, "r²SCAN+rVV10": 0.9, "optB88-vdW": 0.73, "RPBE": 1.0, "range": "0.27 eV, 31% of their mean size (0.17 eV without RPBE)"}, "reaction_energy_eV": {"rev-vdW-DF2": -0.67, "r²SCAN+rVV10": -0.75, "optB88-vdW": -0.71, "RPBE": -0.56, "range": "0.19 eV, 28% of their mean size (0.08 eV without RPBE)", "signs": "agree"}, "rates": {"about": "By transition-state theory, at kT/h over the highest in free energy of the top and the two sides, with no tunnelling, diffusion or count of equivalent paths. Where two fragments meet, a constant is per site, and is to be multiplied by both coverages. The adsorbate's atoms vibrate harmonically on a rigid slab, with imaginary modes and those under 50 cm⁻¹ raised to that, which understates the entropy of what is loosely bound.", "°C": [200, 300, 400], "forward": {"rev-vdW-DF2_zero_point_change_to_the_top_eV": -0.09, "rev-vdW-DF2_prefactor_over_the_top_at_300_°C_per_s": "7.4e+12", "log10_rate_constant_per_s": {"rev-vdW-DF2": [4.8, 6.3, 7.3], "r²SCAN+rVV10": [4.1, 5.7, 6.8], "optB88-vdW": [6.0, 7.2, 8.1], "RPBE": [3.1, 4.9, 6.1], "range": [2.9, 2.3, 2.0], "range_without_RPBE": [1.9, 1.5, 1.3]}}, "backward": {"rev-vdW-DF2_zero_point_change_to_the_top_eV": -0.01, "rev-vdW-DF2_prefactor_over_the_top_at_300_°C_per_s": "8.8e+12", "log10_rate_constant_per_s": {"rev-vdW-DF2": [-3.0, -0.2, 1.8], "r²SCAN+rVV10": [-4.6, -1.5, 0.7], "optB88-vdW": [-2.3, 0.4, 2.3], "RPBE": [-3.5, -0.6, 1.4], "range": [2.3, 1.9, 1.6], "range_without_RPBE": [2.3, 1.9, 1.6]}}}, "in_rev-vdW-DF2": {"apart": {"CH2N*": "C to 1 Ti; N to 2 Si and 1 Ti", "CH2*": "C to 2 Si and 1 Ti; H to 1 Ti", "N*": "N to 2 Si and 2 Ti"}, "along_the_path": {"before": {"eV_against_the_top_on_the_structures_mesh": -0.78, "parting_C1–N4_Å": 1.45, "bonded": "C to 1 Si and 1 Ti; N to 1 Si and 2 Ti"}, "top": {"eV_against_the_top_on_the_structures_mesh": 0.0, "parting_C1–N4_Å": 2.0, "bonded": "C to 1 Si and 1 Ti; N to 1 Si and 2 Ti"}, "after": {"eV_against_the_top_on_the_structures_mesh": -1.01, "parting_C1–N4_Å": 3.07, "bonded": "C to 1 Si and 1 Ti; N to 1 Si and 3 Ti"}}, "at_the_top": {"bonds_to_the_slab_Å": {"C1–Si(s)": [1.84], "C1–Ti(s)": [2.4], "N4–Si(s)": [1.75], "N4–Ti(s)": [1.96, 2.01]}, "own_bonds_Å": {"C1–H2": 1.09, "C1–H3": 1.1}, "bader_charge_e": -2.3, "bader_charges_e": {"C1": -0.86, "H2": 0.08, "H3": 0.04, "N4": -1.56}, "work_function_eV": {"clean": 4.68, "with_it": 4.55}, "d_band_centre_of_the_bonded_atoms_when_clean_eV": 1.08, "largest_move_of_a_slab_atom_Å": 0.67, "wavenumbers_cm-1": "436i 231 311 442 530 591 640 772 889 1303 2939 3060", "structure_Å": "C1 0.00 0.00 1.07; H2 -0.82 0.33 1.71; H3 0.98 0.27 1.50; N4 -0.56 1.45 -0.20; Ti(s) 1.07 0.67 -0.97; Si(s) -0.23 -1.61 0.22; Ti(s) -1.77 1.34 -1.79; Si(s) 0.00 3.11 -0.12"}}, "run_times": ["a search for a fragment's poses with the learned potential PET-MAD (76 atoms): 252 s on 16 vCPUs (AMD EPYC).", "a search for a step's saddles with the learned potential PET-MAD (76 atoms): 1,253 s on 16 vCPUs (AMD EPYC).", "rev-vdW-DF2 search for a saddle and its ends in our DFT code, with the learned potential PET-MAD choosing the steps, 2 runs (76 atoms): 417 to 584 s each on 16 vCPUs (AMD EPYC).", "rev-vdW-DF2 relaxation of a slab in our DFT code (72 atoms): 25 s on 16 vCPUs (AMD EPYC).", "rev-vdW-DF2 single point on a slab in our DFT code, with a search for lower electronic states, 3 runs (72 to 76 atoms): 15 to 289 s each on 16 vCPUs (AMD EPYC).", "r²SCAN+rVV10 single point on a slab in our DFT code, with a search for lower electronic states, 2 runs (72 to 76 atoms): 68 to 89 s each on 16 vCPUs (AMD EPYC).", "optB88-vdW single point on a slab in our DFT code, with a search for lower electronic states, 2 runs (72 to 76 atoms): 23 to 45 s each on 16 vCPUs (AMD EPYC).", "RPBE single point on a slab in our DFT code, with a search for lower electronic states, 2 runs (72 to 76 atoms): 31 to 51 s each on 16 vCPUs (AMD EPYC).", "searches for saddles and their ends with a learned potential, and not DFT (76 atoms): 17 s on one shared H100.", "rev-vdW-DF2 force constants of an adsorbate by finite differences in our DFT code (76 atoms): 293 s on 16 vCPUs (AMD EPYC)."]}